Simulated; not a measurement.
{"formula": "LaPt2Si", "space_group": "Cmcm", "property": "orbital make-up of the electronic states", "method": {"name": "r²SCAN, with Löwdin's projections of the states", "program": "our DFT code", "known_error": "In our tests on 61 crystals, our DFT code and VASP agreed within 0.05 eV on a centre and 1 point on a share nine times in ten, but another choice of orbitals often changes a share by 10 to 60% of itself, and typically moves a centre by 0.1 eV, or by 0.3 for an early metal's d and 0.7 for a metal's p."}, "notes": ["Our DFT code projects the states on free atoms' orbitals, made orthogonal by Löwdin's method, and our own script averages over energy, so counts and shares are approximate.", "A shell's centre is the mean energy of the middle 80% of its filled states, over all its element's atoms, and its marks are the means around their 10% and 90% points. Its count includes its share of the bonds, so a formally empty shell has one too.", "Energies are from the Fermi level, and states are counted down to −12 eV, or −17 for La 5d and Si 3p. A shell may have gaps between its marks, so its centre is a mean and needn't be a level. Weight in a distant band can pull a mark far out, and the centre too.", "Densities of states are of both spins, and are converged to about 5%, except beside narrow peaks and in dips. Those at the Fermi level are averaged over about 0.1 eV, so beside a steep edge they take in its tail.", "The rest of the states lies in shells that aren't named, such as most elements' outer s, or in no orbital, as between the atoms. Most metals' empty p shells aren't projected on, so their neighbours' counts and shares take in part of that weight.", "The d shell of La is wide enough to take in part of the neighbours' states, so its weight in the filled states and at the Fermi level can be too high.", "The f shell of La is empty in the free atom, so its count is mixed in from other states, and its weight in the filled states and at the Fermi level depends much on the projection.", "These states are calculated without spin–orbit coupling, which would split Pt 5d."], "values": {"filled_shells": {"La 5d": {"electrons_per_atom": 2.1, "centre_eV": -3.17, "lower_mark_eV": -6.9, "upper_mark_eV": -0.4}, "La 4f": {"electrons_per_atom": 0.2, "centre_eV": -2.51, "lower_mark_eV": -5.0, "upper_mark_eV": -0.3}, "Pt 5d": {"electrons_per_atom": 9.0, "centre_eV": -3.98, "lower_mark_eV": -5.9, "upper_mark_eV": -2.2}, "Si 3p": {"electrons_per_atom": 2.8, "centre_eV": -4.41, "lower_mark_eV": -6.8, "upper_mark_eV": -0.8}}, "states_at_the_fermi_level_per_eV_per_atom": 0.57, "mean_states_per_eV_per_atom_in_ranges_from_the_fermi_level": {"−1.5 to 0 eV": 0.42, "−0.3 to 0 eV": 0.53, "0 to 0.3 eV": 0.63, "0 to 1.5 eV": 0.65}, "shares_at_the_fermi_level_percent": {"La 5d": 31, "Pt 5d": 29, "Si 3p": 19, "La 4f": 4, "the rest": 17}, "states_at_the_fermi_level_per_eV_per_atom_of_its_element": {"La 5d": 0.69, "La 4f": 0.098, "Pt 5d": 0.33, "Si 3p": 0.43}}, "structure": {"cell": {"a": 4.158, "b": 18.341, "c": 4.195}, "sites": [["La", "4c", 0, 0.1016, 0.25], ["Pt", "4c", 0, 0.4502, 0.25], ["Pt", "4c", 0, 0.7518, 0.25], ["Si", "4c", 0, 0.3201, 0.25]], "relaxed_in": "r²SCAN", "starting_structure": "a calculated one from the Open Quantum Materials Database"}, "ground_state": {"method": "r²SCAN", "program": "our DFT code", "energy_above_hull_meV_per_atom": 0, "magnetic_order": "none"}, "notes_on_the_results": {"notes": ["Within 1.5 eV of the Fermi level the density of states, per eV and atom and averaged over about 0.1 eV, is highest (0.78) at +0.55 eV. It stays above half of that from −0.58 to +1.43 eV. Within 1.5 eV of the Fermi level it is lowest (0.23) at −0.95 eV."]}, "run_times": {"this_property": ["Our DFT code, r²SCAN single point with density of states (8 atoms, 9×9×9 k-mesh, 16×16×16 k-mesh for the density of states): 34 s on 16 vCPUs (AMD EPYC)."]}}